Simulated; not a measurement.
{"material": "amorphous Al₀.₉B₀.₁O₁.₅ on Si", "family": "amorphous insulators on silicon, germanium and other cubic channels", "design": {"channel": "Si", "host": "Al", "guest": "B", "share": 0.1, "nitrogen": 0}, "what": "one periodic stack of amorphous Al₀.₉B₀.₁O₁.₅ and Si(001), with two interfaces", "formula": "Al49B5O97Si88", "method": "A stack is periodic, with two abrupt interfaces on Si(001), and has no native oxide, interlayer, hydrogen or fixed charge. The insulator has just enough extra anions to take the electrons of the faces' cut bonds. The insulator was melted and quenched between the faces by the learned potential PET-MAD, with every mass set to 25 u, under restraints that keep the channel whole, its back bonds free of anions, the anions apart and the film unpolarised. Then r²SCAN relaxed it for up to about eight steps at one k-point, with the channel's inner planes held, and lined up the two sides by the potentials at their atoms. The insulator's edges are medians over 6 cells of the glass alone, which PET-MAD quenched and r²SCAN relaxed. They are from PBE0 with 1/ε∞ of exact exchange, in one snapshot of PET-MAD's zero-point and 300 K vibrations. The channel's edges are HSE06's at r²SCAN's lattice, with the valence edge raised as spin–orbit coupling raises r²SCAN's. The code is our DFT code, but for the channel's lattice and spin–orbit shift and the glass's ε∞, which are VASP's.", "check_against_measurements": {"summary": "This method failed its check, against internal photoemission from one group on 12 channels and photoemission from seven groups on silicon. Between channels, a change in the insulator's conduction edge over the channel's valence edge was 0.68 eV off (root mean square), where 0.5 was allowed and predicting no change gives 0.70. A change of insulator was 0.69 eV off for electrons, against 0.64, and 0.87 for holes, against 0.92. Without silica, both were about twice as far off as predicting no change. Against internal photoemission, the conduction edges of insulators other than silica lay 0.5 eV too low on silicon, on average, and 0.5 eV too high on germanium. Barriers for holes were 0.7 eV too high on average, and Al₂O₃'s and HfO₂'s on silicon 0.9 to 2.3 eV too high. Nine of the alloy channels weren't compared, SiGe among them. The channel's gap, which the barrier for electrons subtracts, is unchecked, as are the density, the permittivity and the bonds.", "properties": {}}, "caveats": ["The potential feels no long-range field, and it sets where the ions near the interface end up, and so the interface's dipole. Melting eight pairs again in r²SCAN moved their mean barriers by up to 0.7 eV, and the standard errors leave that out.", "A stack has a gap if r²SCAN gives it over 0.3 eV at its one k-point. The others are averaged in, and the mean is unsound if they are the majority.", "By our own rule, a cell is partly crystallised if its cations' strongest Bragg peak is over half a perfect crystal's. Glassy ones have 0.15 to 0.4 of it, and some lie between.", "The hybrid's gaps of these glasses can miss those of real films by about 2 eV either way. Silica's is 9.9 eV against a measured 8.9 (Afanas'ev and Stesmans, 2000)."], "why_null": "On silicon, melts by this potential put the conduction edges of Al₂O₃, AlN and ZrO₂ 0.9 to 1.7 eV below those from internal photoemission, so such melts' barriers are left null where the cations are mostly Al or mostly Zr.", "against_photoemission": "This very pair wasn't compared. In the check's Al₂O₃ on Si, the insulator's conduction edge over the channel's valence edge is 1.37 eV below the median of 4 series of measurements (whose values span 0.6 eV), and the barrier for holes is 1.87 eV above the median of 6 series of measurements (whose values span 1.0 eV). This design may miss by another amount.", "this_stack": {"electron_barrier_ev": null, "hole_barrier_ev": null, "r2scan_gap_at_one_k_point_ev": 1.265}, "mean_of_all_stacks": {"electron_barrier_ev": null, "hole_barrier_ev": null, "percent_with_a_gap": 100.0}, "partly_crystallised": false, "strongest_bragg_peak_of_the_cations": 0.38, "mean_atom_of_the_channel_faces": {"bonds_to_insulator_anions": 2.0, "bonds_to_insulator_cations": 0.0, "bonds_along_the_face": 0.0, "share_with_under_four_bonds": 0.0}, "largest_force_left_ev_angstrom": 0.036, "quench_ps": 13.8, "structure_from_learned_potential": {"lattice_angstrom": [[10.88, 0.0, 0.0], [0.0, 10.88, 0.0], [0.0, 0.0, 30.326]], "sites_fractional": [["Si", 0.0432, 0.02, 0.4446], ["Si", 0.2477, 0.2257, 0.4457], ["Si", 0.0392, 0.5169, 0.453], ["Si", 0.2426, 0.7237, 0.4432], ["Si", 0.5313, 0.0342, 0.4459], ["Si", 0.7335, 0.2438, 0.4508], ["Si", 0.5293, 0.532, 0.4512], ["Si", 0.749, 0.7344, 0.4503], ["Si", 0.1366, 0.3759, 0.4054], ["Si", 0.3843, 0.1244, 0.3997], ["Si", 0.1376, 0.8732, 0.4005], ["Si", 0.3832, 0.6175, 0.4011], ["Si", 0.6246, 0.379, 0.4058], ["Si", 0.8803, 0.1279, 0.4079], ["Si", 0.6374, 0.8797, 0.4067], ["Si", 0.8904, 0.6227, 0.4072], ["Si", 0.0016, 0.2545, 0.3609], ["Si", 0.2567, 0.0001, 0.3565], ["Si", 0.0018, 0.752, 0.359], ["Si", 0.2541, 0.4977, 0.3578], ["Si", 0.5046, 0.2573, 0.3581], ["Si", 0.757, 0.0048, 0.3602], ["Si", 0.5042, 0.7559, 0.3601], ["Si", 0.7555, 0.5023, 0.3611], ["Si", 0.125, 0.125, 0.3139], ["Si", 0.375, 0.375, 0.3139], ["Si", 0.125, 0.625, 0.3139], ["Si", 0.375, 0.875, 0.3139], ["Si", 0.625, 0.125, 0.3139], ["Si", 0.875, 0.375, 0.3139], ["Si", 0.625, 0.625, 0.3139], ["Si", 0.875, 0.875, 0.3139], ["Si", 0.0, 0.0, 0.2691], ["Si", 0.25, 0.25, 0.2691], ["Si", 0.0, 0.5, 0.2691], ["Si", 0.25, 0.75, 0.2691], ["Si", 0.5, 0.0, 0.2691], ["Si", 0.75, 0.25, 0.2691], ["Si", 0.5, 0.5, 0.2691], ["Si", 0.75, 0.75, 0.2691], ["Si", 0.125, 0.375, 0.2242], ["Si", 0.375, 0.125, 0.2242], ["Si", 0.125, 0.875, 0.2242], ["Si", 0.375, 0.625, 0.2242], ["Si", 0.625, 0.375, 0.2242], ["Si", 0.875, 0.125, 0.2242], ["Si", 0.625, 0.875, 0.2242], ["Si", 0.875, 0.625, 0.2242], ["Si", 0.0, 0.25, 0.1794], ["Si", 0.25, 0.0, 0.1794], ["Si", 0.0, 0.75, 0.1794], ["Si", 0.25, 0.5, 0.1794], ["Si", 0.5, 0.25, 0.1794], ["Si", 0.75, 0.0, 0.1794], ["Si", 0.5, 0.75, 0.1794], ["Si", 0.75, 0.5, 0.1794], ["Si", 0.125, 0.125, 0.1345], ["Si", 0.375, 0.375, 0.1345], ["Si", 0.125, 0.625, 0.1345], ["Si", 0.375, 0.875, 0.1345], ["Si", 0.625, 0.125, 0.1345], ["Si", 0.875, 0.375, 0.1345], ["Si", 0.625, 0.625, 0.1345], ["Si", 0.875, 0.875, 0.1345], ["Si", 0.0019, 0.0007, 0.0913], ["Si", 0.2492, 0.2506, 0.0912], ["Si", 0.9935, 0.5079, 0.0897], ["Si", 0.2494, 0.7521, 0.0859], ["Si", 0.4996, 0.0008, 0.0874], ["Si", 0.7433, 0.2543, 0.0889], ["Si", 0.493, 0.5042, 0.0867], ["Si", 0.7431, 0.7584, 0.0893], ["Si", 0.1184, 0.3756, 0.0491], ["Si", 0.3755, 0.1315, 0.0447], ["Si", 0.1321, 0.8934, 0.043], ["Si", 0.3685, 0.6283, 0.0361], ["Si", 0.6187, 0.3771, 0.0415], ["Si", 0.8693, 0.1201, 0.0491], ["Si", 0.6217, 0.8792, 0.0391], ["Si", 0.8698, 0.6383, 0.045], ["Si", 0.0039, 0.2353, 0.0076], ["Si", 0.2302, 0.0505, 0.9946], ["Si", 0.9847, 0.7865, 0.0037], ["Si", 0.2588, 0.4593, 0.9998], ["Si", 0.4789, 0.2623, 0.9953], ["Si", 0.7767, 0.9855, 0.9975], ["Si", 0.5156, 0.7431, 0.9898], ["Si", 0.7195, 0.534, 0.0024], ["B", 0.7193, 0.3415, 0.8662], ["O", 0.5053, 0.1915, 0.9474], ["O", 0.8612, 0.1377, 0.7048], ["Al", 0.2488, 0.0811, 0.8074], ["Al", 0.1751, 0.9556, 0.7365], ["O", 0.447, 0.2202, 0.5526], ["Al", 0.8027, 0.6528, 0.7803], ["Al", 0.907, 0.6963, 0.8591], ["O", 0.6668, 0.5743, 0.7994], ["Al", 0.6398, 0.4062, 0.7858], ["O", 0.2725, 0.933, 0.5428], ["Al", 0.3972, 0.8696, 0.5187], ["O", 0.4441, 0.8527, 0.7147], ["O", 0.8354, 0.3309, 0.6658], ["Al", 0.2848, 0.1852, 0.7271], ["Al", 0.896, 0.8628, 0.6192], ["O", 0.7925, 0.7788, 0.5014], ["O", 0.6224, 0.4267, 0.8708], ["Al", 0.1714, 0.3846, 0.653], ["O", 0.7544, 0.6529, 0.8849], ["O", 0.14, 0.1279, 0.4605], ["O", 0.927, 0.7854, 0.6704], ["O", 0.2219, 0.6984, 0.8049], ["Al", 0.8435, 0.1885, 0.9287], ["O", 0.1473, 0.1181, 0.7583], ["Al", 0.5423, 0.2346, 0.6108], ["O", 0.0297, 0.8862, 0.7539], ["O", 0.9316, 0.2735, 0.9634], ["Al", 0.0906, 0.2259, 0.5779], ["Al", 0.9609, 0.9122, 0.8078], ["Al", 0.3612, 0.1579, 0.9075], ["O", 0.7404, 0.0667, 0.9515], ["O", 0.9359, 0.2175, 0.5544], ["O", 0.7822, 0.4728, 0.9603], ["Al", 0.2277, 0.427, 0.8904], ["Al", 0.6164, 0.1069, 0.9078], ["O", 0.2439, 0.1571, 0.8593], ["O", 0.5357, 0.7767, 0.531], ["B", 0.3282, 0.5771, 0.6186], ["O", 0.3671, 0.6461, 0.6563], ["O", 0.6047, 0.6076, 0.5892], ["O", 0.8428, 0.3991, 0.8731], ["Al", 0.6635, 0.3358, 0.6764], ["B", 0.893, 0.2552, 0.6981], ["Al", 0.6773, 0.8551, 0.5482], ["Al", 0.8888, 0.3695, 0.53], ["O", 0.5908, 0.9283, 0.7713], ["O", 0.6701, 0.1928, 0.5688], ["O", 0.14, 0.0918, 0.6043], ["O", 0.5837, 0.8172, 0.8524], ["O", 0.6429, 0.631, 0.4564], ["O", 0.8287, 0.5732, 0.6451], ["O", 0.9785, 0.2299, 0.8142], ["Al", 0.4945, 0.6196, 0.5447], ["O", 0.9847, 0.3091, 0.7216], ["O", 0.7953, 0.9822, 0.5372], ["O", 0.2807, 0.9252, 0.785], ["O", 0.8652, 0.5729, 0.7316], ["Al", 0.4628, 0.4291, 0.8588], ["Al", 0.1025, 0.6077, 0.9332], ["O", 0.3688, 0.3638, 0.9861], ["Al", 0.7652, 0.6011, 0.5937], ["Al", 0.7934, 0.6702, 0.6909], ["Al", 0.6937, 0.9209, 0.8202], ["O", 0.6519, 0.9467, 0.6742], ["O", 0.843, 0.022, 0.622], ["O", 0.0297, 0.8009, 0.8477], ["Al", 0.5363, 0.9738, 0.6295], ["O", 0.5857, 0.9781, 0.5729], ["Al", 0.6141, 0.8334, 0.7176], ["O", 0.2934, 0.5598, 0.7509], ["O", 0.695, 0.049, 0.8587], ["O", 0.1048, 0.0016, 0.8298], ["O", 0.0514, 0.3406, 0.6154], ["B", 0.3337, 0.2507, 0.5321], ["Al", 0.3157, 0.6466, 0.8522], ["Al", 0.2725, 0.0844, 0.6438], ["O", 0.2432, 0.3158, 0.7581], ["O", 0.2525, 0.9143, 0.6313], ["O", 0.8802, 0.8819, 0.982], ["O", 0.9671, 0.5941, 0.9034], ["O", 0.4696, 0.5995, 0.8632], ["O", 0.0104, 0.8709, 0.5757], ["Al", 0.8227, 0.1458, 0.8333], ["O", 0.0759, 0.7263, 0.9678], ["Al", 0.3312, 0.4312, 0.7819], ["Al", 0.9729, 0.4248, 0.8351], ["O", 0.6326, 0.6945, 0.6775], ["O", 0.4879, 0.5142, 0.502], ["Al", 0.0076, 0.4945, 0.7325], ["O", 0.6593, 0.3767, 0.7306], ["Al", 0.9157, 0.8784, 0.5248], ["O", 0.137, 0.6295, 0.4638], ["O", 0.4355, 0.1045, 0.6293], ["O", 0.1939, 0.8182, 0.7024], ["Al", 0.0736, 0.1823, 0.8619], ["Al", 0.0437, 0.7702, 0.7128], ["Al", 0.167, 0.9378, 0.5834], ["O", 0.6266, 0.1408, 0.4722], ["O", 0.5623, 0.3799, 0.6344], ["O", 0.4817, 0.3903, 0.7997], ["O", 0.0101, 0.938, 0.4868], ["O", 0.1104, 0.1397, 0.9921], ["O", 0.2262, 0.2675, 0.5522], ["O", 0.8176, 0.7939, 0.8182], ["O", 0.7791, 0.3187, 0.493], ["O", 0.4715, 0.83, 0.6296], ["O", 0.0551, 0.4293, 0.7838], ["Al", 0.0754, 0.2704, 0.7683], ["Al", 0.3343, 0.8145, 0.669], ["O", 0.4711, 0.0364, 0.8893], ["O", 0.994, 0.4499, 0.4975], ["Al", 0.4619, 0.8693, 0.8897], ["O", 0.0915, 0.3532, 0.8723], ["O", 0.2973, 0.4749, 0.8365], ["O", 0.4817, 0.807, 0.9431], ["O", 0.4795, 0.0005, 0.4961], ["O", 0.3196, 0.8154, 0.8661], ["O", 0.2454, 0.2452, 0.6718], ["Al", 0.6205, 0.6519, 0.8518], ["O", 0.2799, 0.0613, 0.9446], ["O", 0.0903, 0.6401, 0.7439], ["O", 0.912, 0.5781, 0.8188], ["O", 0.6181, 0.6333, 0.983], ["O", 0.3872, 0.119, 0.771], ["Al", 0.5234, 0.6782, 0.636], ["O", 0.8395, 0.0151, 0.7997], ["O", 0.7116, 0.245, 0.9005], ["O", 0.3683, 0.6239, 0.5792], ["O", 0.0545, 0.4876, 0.6754], ["O", 0.8529, 0.4699, 0.575], ["O", 0.2839, 0.0365, 0.701], ["O", 0.3669, 0.3332, 0.8956], ["O", 0.6474, 0.1789, 0.6565], ["O", 0.3397, 0.2609, 0.4865], ["O", 0.1754, 0.468, 0.9536], ["Al", 0.8129, 0.1136, 0.5719], ["Al", 0.756, 0.0693, 0.6701], ["Al", 0.8207, 0.5234, 0.9099], ["B", 0.2045, 0.6337, 0.766], ["Al", 0.1848, 0.8472, 0.8334], ["O", 0.7549, 0.7666, 0.738], ["O", 0.3375, 0.7764, 0.4785], ["O", 0.2155, 0.5994, 0.8934], ["O", 0.726, 0.2888, 0.8205], ["Al", 0.5621, 0.1119, 0.5332], ["O", 0.2701, 0.4716, 0.6227], ["Al", 0.4338, 0.9618, 0.7593], ["O", 0.7836, 0.7725, 0.5877], ["O", 0.9301, 0.1328, 0.8844], ["Al", 0.9293, 0.4419, 0.6353]]}, "structure_after_r2scan": {"lattice_angstrom": [[10.88, 0.0, 0.0], [0.0, 10.88, 0.0], [0.0, 0.0, 30.326]], "sites_fractional": [["Si", 0.0402, 0.018, 0.4454], ["Si", 0.2449, 0.2217, 0.446], ["Si", 0.0354, 0.5134, 0.4526], ["Si", 0.2386, 0.7188, 0.4444], ["Si", 0.5286, 0.0291, 0.446], ["Si", 0.7306, 0.2393, 0.4511], ["Si", 0.5259, 0.5272, 0.4506], ["Si", 0.7444, 0.7285, 0.4501], ["Si", 0.1356, 0.3736, 0.4059], ["Si", 0.3819, 0.1218, 0.4001], ["Si", 0.1357, 0.8712, 0.4018], ["Si", 0.3806, 0.6168, 0.4015], ["Si", 0.6229, 0.3754, 0.4059], ["Si", 0.8787, 0.1256, 0.4084], ["Si", 0.6355, 0.8758, 0.4066], ["Si", 0.8875, 0.6199, 0.4072], ["Si", 0.0007, 0.2527, 0.361], ["Si", 0.2541, 0.9973, 0.3568], ["Si", 0.0007, 0.7504, 0.3592], ["Si", 0.2527, 0.4963, 0.3577], ["Si", 0.5025, 0.2547, 0.3579], ["Si", 0.7555, 0.0033, 0.3601], ["Si", 0.5021, 0.7537, 0.3599], ["Si", 0.7532, 0.5004, 0.3608], ["Si", 0.125, 0.125, 0.3139], ["Si", 0.375, 0.375, 0.3139], ["Si", 0.125, 0.625, 0.3139], ["Si", 0.375, 0.875, 0.3139], ["Si", 0.625, 0.125, 0.3139], ["Si", 0.875, 0.375, 0.3139], ["Si", 0.625, 0.625, 0.3139], ["Si", 0.875, 0.875, 0.3139], ["Si", 0.0, 0.0, 0.2691], ["Si", 0.25, 0.25, 0.2691], ["Si", 0.0, 0.5, 0.2691], ["Si", 0.25, 0.75, 0.2691], ["Si", 0.5, 0.0, 0.2691], ["Si", 0.75, 0.25, 0.2691], ["Si", 0.5, 0.5, 0.2691], ["Si", 0.75, 0.75, 0.2691], ["Si", 0.125, 0.375, 0.2242], ["Si", 0.375, 0.125, 0.2242], ["Si", 0.125, 0.875, 0.2242], ["Si", 0.375, 0.625, 0.2242], ["Si", 0.625, 0.375, 0.2242], ["Si", 0.875, 0.125, 0.2242], ["Si", 0.625, 0.875, 0.2242], ["Si", 0.875, 0.625, 0.2242], ["Si", 0.0, 0.25, 0.1794], ["Si", 0.25, 0.0, 0.1794], ["Si", 0.0, 0.75, 0.1794], ["Si", 0.25, 0.5, 0.1794], ["Si", 0.5, 0.25, 0.1794], ["Si", 0.75, 0.0, 0.1794], ["Si", 0.5, 0.75, 0.1794], ["Si", 0.75, 0.5, 0.1794], ["Si", 0.125, 0.125, 0.1345], ["Si", 0.375, 0.375, 0.1345], ["Si", 0.125, 0.625, 0.1345], ["Si", 0.375, 0.875, 0.1345], ["Si", 0.625, 0.125, 0.1345], ["Si", 0.875, 0.375, 0.1345], ["Si", 0.625, 0.625, 0.1345], ["Si", 0.875, 0.875, 0.1345], ["Si", 0.0017, 0.0, 0.0915], ["Si", 0.2481, 0.2509, 0.0914], ["Si", 0.9932, 0.5075, 0.0903], ["Si", 0.2489, 0.7514, 0.0862], ["Si", 0.4987, 0.0006, 0.0882], ["Si", 0.7425, 0.2539, 0.0894], ["Si", 0.4916, 0.5029, 0.0867], ["Si", 0.743, 0.7573, 0.0896], ["Si", 0.1142, 0.3733, 0.0494], ["Si", 0.372, 0.1279, 0.0455], ["Si", 0.1293, 0.8892, 0.0431], ["Si", 0.3648, 0.6255, 0.0361], ["Si", 0.616, 0.3736, 0.0418], ["Si", 0.8657, 0.1176, 0.05], ["Si", 0.6175, 0.8764, 0.0401], ["Si", 0.8679, 0.6346, 0.0456], ["Si", 1.0, 0.2316, 0.0085], ["Si", 0.2251, 0.0465, 0.9968], ["Si", 0.9807, 0.7816, 0.0047], ["Si", 0.2554, 0.4558, 0.0006], ["Si", 0.4739, 0.2584, 0.9964], ["Si", 0.7729, 0.9801, 0.9997], ["Si", 0.5126, 0.7385, 0.9912], ["Si", 0.7169, 0.5308, 0.0038], ["B", 0.7108, 0.3305, 0.8669], ["O", 0.4996, 0.1853, 0.9488], ["O", 0.8487, 0.1296, 0.7051], ["Al", 0.236, 0.0689, 0.8084], ["Al", 0.1667, 0.9431, 0.7372], ["O", 0.4423, 0.2121, 0.5538], ["Al", 0.79, 0.643, 0.7798], ["Al", 0.8951, 0.6864, 0.8587], ["O", 0.6553, 0.5638, 0.8002], ["Al", 0.6302, 0.3949, 0.7865], ["O", 0.2722, 0.9272, 0.5449], ["Al", 0.3945, 0.8627, 0.5194], ["O", 0.4349, 0.844, 0.7152], ["O", 0.8257, 0.3242, 0.6666], ["Al", 0.2738, 0.1742, 0.7283], ["Al", 0.8908, 0.8558, 0.6193], ["O", 0.7891, 0.7744, 0.5011], ["O", 0.6125, 0.4135, 0.8718], ["Al", 0.1622, 0.3741, 0.6541], ["O", 0.7444, 0.6431, 0.8853], ["O", 0.1366, 0.1257, 0.462], ["O", 0.9191, 0.778, 0.6706], ["O", 0.214, 0.687, 0.8055], ["Al", 0.8367, 0.1801, 0.9307], ["O", 0.1363, 0.1071, 0.7591], ["Al", 0.5333, 0.226, 0.6112], ["O", 0.0198, 0.8751, 0.7538], ["O", 0.9262, 0.2679, 0.9641], ["Al", 0.0854, 0.2166, 0.5784], ["Al", 0.9534, 0.902, 0.8078], ["Al", 0.3531, 0.1489, 0.9087], ["O", 0.7339, 0.0594, 0.9536], ["O", 0.9317, 0.2095, 0.5544], ["O", 0.7782, 0.4678, 0.9616], ["Al", 0.2197, 0.42, 0.8917], ["Al", 0.6093, 0.0977, 0.9093], ["O", 0.2304, 0.1469, 0.8605], ["O", 0.5314, 0.7685, 0.5324], ["B", 0.3243, 0.565, 0.6228], ["O", 0.3583, 0.6351, 0.66], ["O", 0.6097, 0.5964, 0.5868], ["O", 0.8334, 0.3901, 0.8736], ["Al", 0.653, 0.3278, 0.6768], ["B", 0.8814, 0.247, 0.6989], ["Al", 0.6734, 0.8475, 0.5482], ["Al", 0.8871, 0.3626, 0.5294], ["O", 0.5822, 0.9194, 0.7718], ["O", 0.6644, 0.1845, 0.5699], ["O", 0.1333, 0.0821, 0.605], ["O", 0.5735, 0.8083, 0.8529], ["O", 0.6397, 0.6251, 0.4596], ["O", 0.825, 0.5652, 0.6449], ["O", 0.9711, 0.2186, 0.8161], ["Al", 0.4964, 0.6084, 0.5438], ["O", 0.9712, 0.2999, 0.7237], ["O", 0.7901, 0.9757, 0.5379], ["O", 0.2726, 0.9133, 0.7854], ["O", 0.8551, 0.5642, 0.7316], ["Al", 0.454, 0.4179, 0.8595], ["Al", 0.0934, 0.6, 0.9332], ["O", 0.3657, 0.3613, 0.9864], ["Al", 0.7675, 0.594, 0.5926], ["Al", 0.7815, 0.6596, 0.6902], ["Al", 0.6845, 0.9118, 0.8205], ["O", 0.6413, 0.9381, 0.6736], ["O", 0.8367, 0.0147, 0.6223], ["O", 0.0188, 0.7882, 0.8474], ["Al", 0.5258, 0.9621, 0.6288], ["O", 0.5802, 0.9694, 0.5732], ["Al", 0.6028, 0.8235, 0.7162], ["O", 0.2845, 0.5477, 0.7519], ["O", 0.6878, 0.0368, 0.8606], ["O", 0.0974, 0.9852, 0.8296], ["O", 0.0438, 0.328, 0.6169], ["B", 0.3288, 0.2432, 0.5334], ["Al", 0.3084, 0.6369, 0.8527], ["Al", 0.2643, 0.0739, 0.6445], ["O", 0.2322, 0.3043, 0.7599], ["O", 0.2418, 0.9027, 0.6325], ["O", 0.8769, 0.8785, 0.9836], ["O", 0.9592, 0.5828, 0.9023], ["O", 0.4614, 0.5886, 0.8643], ["O", 0.0051, 0.8636, 0.5758], ["Al", 0.8152, 0.1347, 0.8355], ["O", 0.0654, 0.7192, 0.9672], ["Al", 0.322, 0.4193, 0.7829], ["Al", 0.9637, 0.421, 0.8365], ["O", 0.6225, 0.6847, 0.6747], ["O", 0.4791, 0.5057, 0.501], ["Al", 0.9966, 0.4837, 0.7335], ["O", 0.6489, 0.365, 0.7314], ["Al", 0.9109, 0.8737, 0.5245], ["O", 0.1315, 0.6264, 0.4649], ["O", 0.4269, 0.0938, 0.6303], ["O", 0.1863, 0.8057, 0.7037], ["Al", 0.0636, 0.1812, 0.8644], ["Al", 0.035, 0.7585, 0.7128], ["Al", 0.1615, 0.9288, 0.5836], ["O", 0.6232, 0.1356, 0.4723], ["O", 0.5485, 0.3714, 0.6357], ["O", 0.4723, 0.3788, 0.8006], ["O", 0.007, 0.939, 0.4886], ["O", 0.1079, 0.1385, 0.9927], ["O", 0.2228, 0.2603, 0.5548], ["O", 0.8048, 0.7829, 0.8179], ["O", 0.7734, 0.3118, 0.4943], ["O", 0.4607, 0.8189, 0.6297], ["O", 0.0443, 0.4191, 0.7851], ["Al", 0.0642, 0.2595, 0.7697], ["Al", 0.3263, 0.8032, 0.6698], ["O", 0.463, 0.029, 0.8903], ["O", 0.9898, 0.446, 0.4973], ["Al", 0.4533, 0.8612, 0.8906], ["O", 0.0815, 0.3486, 0.8741], ["O", 0.2891, 0.4644, 0.8375], ["O", 0.4771, 0.8007, 0.9441], ["O", 0.4767, 0.9929, 0.4963], ["O", 0.3112, 0.8056, 0.8669], ["O", 0.2371, 0.2364, 0.6731], ["Al", 0.6106, 0.6442, 0.852], ["O", 0.2747, 0.0533, 0.9465], ["O", 0.0811, 0.6289, 0.7448], ["O", 0.8993, 0.5686, 0.8183], ["O", 0.6173, 0.6311, 0.9841], ["O", 0.3756, 0.1079, 0.7722], ["Al", 0.5134, 0.6651, 0.6321], ["O", 0.8314, 0.0049, 0.8014], ["O", 0.7059, 0.2343, 0.9013], ["O", 0.3859, 0.6083, 0.5859], ["O", 0.0456, 0.4751, 0.6769], ["O", 0.8545, 0.4607, 0.5755], ["O", 0.2714, 0.0268, 0.7015], ["O", 0.357, 0.3221, 0.8964], ["O", 0.639, 0.172, 0.6568], ["O", 0.3344, 0.2538, 0.4881], ["O", 0.1707, 0.4623, 0.9543], ["Al", 0.8079, 0.1074, 0.572], ["Al", 0.7459, 0.0604, 0.6697], ["Al", 0.812, 0.5146, 0.9105], ["B", 0.1957, 0.6225, 0.7665], ["Al", 0.1753, 0.8345, 0.834], ["O", 0.7396, 0.7539, 0.7374], ["O", 0.3304, 0.7636, 0.4822], ["O", 0.2068, 0.5918, 0.8936], ["O", 0.7173, 0.277, 0.8214], ["Al", 0.5581, 0.1048, 0.5335], ["O", 0.2551, 0.4666, 0.6234], ["Al", 0.4253, 0.9517, 0.7604], ["O", 0.7809, 0.7656, 0.5875], ["O", 0.9232, 0.1237, 0.8865], ["Al", 0.9227, 0.4319, 0.6355]]}, "definitions": "The barrier for holes is the channel's valence edge less the insulator's, and that for electrons is the insulator's conduction edge less the channel's. By our own rule, the glass's valence edge passes over one filled level for every 20 anions, which in oxides usually puts it 0.2 to 0.7 eV under the highest, and with nitrogen can put it further. Its conduction edge passes over up to as many empty levels that are spread over fewer than ten atoms.", "run_times": ["r²SCAN and HSE06 on the channel's crystal in our DFT code (8 atoms): 26 s on 16 vCPUs (Intel Xeon).", "melt, quench and vibrations of the glass with PET-MAD, 6 runs (125 atoms): 1,231 to 2,042 s each on 4 vCPUs (AMD EPYC, Intel Xeon).", "r²SCAN relaxation of the glass in our DFT code, 6 runs (125 atoms): 107 to 1,003 s each on 16 vCPUs (AMD EPYC, Intel Xeon).", "levels of the glass in our DFT code, once with HSE06 and twice with dielectric-dependent PBE0, 6 runs (125 atoms): 132 to 288 s each on 16 vCPUs (AMD EPYC, Intel Xeon).", "melt and quench of the insulator on the channel with PET-MAD, 10 runs (239 atoms): 519 to 1,408 s each on 16 vCPUs (AMD EPYC, Intel Xeon).", "r²SCAN relaxation of the stack in our DFT code, 10 runs (239 atoms): 69 to 215 s each on 16 vCPUs (AMD EPYC, Intel Xeon)."]}